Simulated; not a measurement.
{"formula": "Er2Ni12As7", "space_group": "P-6", "property": "relaxed structure and formation energy", "method": {"name": "r²SCAN", "program": "our DFT code", "known_error": "On compounds of trivalent lanthanides with 4f in the core in our tests, it missed measured volumes by 1.5% and five formation enthalpies by 0.1 eV per atom on average. Its competing phases and elements may have used any of our builds. Put on one zero, their energies agreed within 0.13 meV per atom in nine of ten, but about one magnetic run in fifty ended in another state."}, "notes": ["A learned potential took the relaxation's first steps, and DFT finished it. No distortion of lower symmetry was looked for, except any that an order of spins or orbitals brings, so the crystal may be unstable against one.", "The hull is built from a list of measured and predicted phases of these elements, in the same method. Most of those were relaxed by a learned potential and then loosely by DFT, which in a few left the potential's cell as it was.", "The states at the Fermi level are averaged over about 0.1 eV.", "A label such as Er1 counts that element's sites, in the structure's order.", "Our list of phases has no other structure of this formula, so none was compared.", "Er is calculated as trivalent, with its 4f electrons held in the core, so their moment and levels are left out. Its PAW file is pslibrary's, regenerated with an added f projector that was set by agreement with VASP.", "Holding 4f in the core leaves false steps in formation energy from one lanthanide to the next. The energy above the hull mostly cancels these steps. A frozen 4f shell overstates the lanthanides' contraction."], "values": {"formation_energy_eV_per_atom": -0.555, "energy_above_hull_meV_per_atom": 0, "band_gap_eV": 0.0, "states_at_fermi_level_per_eV_per_atom": 0.52, "unenhanced_sommerfeld_coefficient_mJ_per_K2_per_mol_of_atoms": 1.22, "density_g_per_cm3": 9.2, "volume_Å3_per_atom": 13.43, "magnetic_order_without_4f_moments": "none", "dimensions_of_bonding": 3, "is_polar": false, "nearest_neighbours_Å": {"Ni–As": 2.25, "Er–As": 2.94}, "neighbours": {"Er1": "6 As at 2.95 Å and 12 Ni (6 at 3.10, 3 at 3.11 and 3 at 3.26 Å) [ErAs₆ trigonal prism; 3 more As at 3.88 Å]", "Er2": "6 As at 2.94 Å and 9 Ni (6 at 3.03 and 3 at 3.21 Å) [ErAs₆ trigonal prism; 3 more As at 3.81 Å]", "Ni1 and Ni3": "4 As at 2.30 to 2.39 Å, 5 Ni at 2.54 to 2.97 Å and 3 Er at 3.03 to 3.26 Å [NiAs₄ tetrahedron, angles 105 to 115°]", "Ni2": "4 As (1 at 2.25, 1 at 2.31 and 2 at 2.37 Å), 7 Ni at 2.54 to 2.78 Å and 1 Er at 3.11 Å [NiAs₄ tetrahedron, angles 95 to 114°]", "Ni4": "5 As (1 at 2.41, 2 at 2.54 and 2 at 2.61 Å) and 9 Ni at 2.66 to 2.97 Å", "As1": "9 Ni (3 at 2.25 and 6 at 2.54 Å)", "As2": "7 Ni at 2.30 to 2.61 Å and 2 Er at 2.94 Å", "As3": "7 Ni at 2.33 to 2.41 Å and 2 Er at 2.95 Å"}, "shortest_distances_of_other_pairs_Å": {"Er–Er": 3.79}, "lowest_mixture_of_other_formulas": [{"formula": "Er6Ni20As13", "space_group": "P-6", "share_of_atoms": 0.619, "formation_energy_eV_per_atom": -0.732, "structure_is_from": "the Materials Project"}, {"formula": "Ni12As5", "space_group": "I4/m", "share_of_atoms": 0.263, "formation_energy_eV_per_atom": -0.224, "structure_is_by_analogy": true}, {"formula": "Ni11As8", "space_group": "P4_12_12", "share_of_atoms": 0.118, "formation_energy_eV_per_atom": -0.309, "structure_is_from": "the Materials Project"}], "energy_above_that_mixture_meV_per_atom": -6}, "measured": ["Measured at an unlisted temperature: a = 9.351 Å and c = 3.798 Å (AnorganischeChemie, Organische 62, 1143, 2007; COD 1529070). The relaxed volume is 1.9% smaller. In the measured cell, the relaxed fractional coordinates put every atom within 0.07 Å of its measured place.", "Measured: volume 13.69 Å³/atom (diffraction)."], "structure": {"cell": {"a": 9.275, "c": 3.786}, "sites": [["Er", "1a", 0, 0, 0], ["Er", "1d", "1/3", "2/3", 0.5], ["Ni", "3j", 0.104, 0.3918, 0], ["Ni", "3j", 0.3871, 0.2055, 0], ["Ni", "3k", 0.044, 0.7603, 0.5], ["Ni", "3k", 0.5511, 0.1221, 0.5], ["As", "1e", "2/3", "1/3", 0], ["As", "3j", 0.0723, 0.6224, 0], ["As", "3k", 0.2592, 0.0358, 0.5]], "relaxed_in": "r²SCAN", "before_relaxation": {"source": "a measured one from the Crystallography Open Database", "space_group": "P-6", "cell": {"a": 9.351, "c": 3.798}, "sites": [["Er", "1a", 0, 0, 0], ["Er", "1d", "1/3", "2/3", 0.5], ["Ni", "3j", 0.1027, 0.3837, 0], ["Ni", "3j", 0.3956, 0.2099, 0], ["Ni", "3k", 0.0462, 0.7582, 0.5], ["Ni", "3k", 0.5519, 0.1209, 0.5], ["As", "1e", "2/3", "1/3", 0], ["As", "3j", 0.0765, 0.624, 0], ["As", "3k", 0.2588, 0.0405, 0.5]]}}, "notes_on_the_results": {"notes": ["Through its 6 As, each Er shares faces with 2 Er, edges with 12 Ni, and corners with 18 Ni. Through their 4 As, Ni1 and Ni3 each share edges with 3 Er and 5 Ni, and corners with 2 Er and 14 Ni (Ni–As–Ni 105 to 147°). Through its 4 As, Ni2 shares edges with 1 Er and 7 Ni, and corners with 4 Er and 12 Ni (Ni–As–Ni 106 to 147°). Through its 5 As, Ni4 shares edges with 1 Er and 11 Ni, and corners with 4 Er and 12 Ni (Ni–As–Ni 107 to 141°).", "The formation energy is relative to hcp Er (taken without spin, though weak 5d moments would lower that metal by about 20 meV per atom in r²SCAN with 4f frozen), ferromagnetic fcc Ni and black As (not its usual form).", "The relaxed crystal is itself among the listed phases, one from the Materials Project, and the Materials Project or the COD lists a sample in its space group.", "No lower state came from starting with parallel or opposed spins."]}, "run_times": {"relaxation_and_ground_state": ["The learned potential PET-OMat, first guess at the structure, which DFT may not use (21 atoms): 9 s on 4 vCPUs (Intel Xeon).", "Our DFT code, r²SCAN single point, 3 runs (21 atoms): from 20 s (160 k-points, light settings) to 49 s (54 k-points, spin-polarised) on 4 vCPUs (AMD EPYC), summing to 92 s.", "Our DFT code, r²SCAN single point, 14 runs: from 15 s (21 atoms, 144 k-points, spin-polarised, light settings) to 59 s (42 atoms, 80 k-points, spin-polarised, light settings) on 16 vCPUs, summing to 6.1 min.", "Our DFT code, r²SCAN relaxation (21 atoms, 160 k-points, 5 steps): 33 s on 16 vCPUs (Intel Xeon).", "Our DFT code, r²SCAN single point with band energies (21 atoms, 275 k-points, bands at 113 k-points): 38 s on 16 vCPUs (AMD EPYC).", "Together these used 2.0 vCPU-hours."]}}